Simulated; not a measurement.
{"formula": "ZrTi2O", "space_group": "Cmmm", "property": "vacancy", "of": {"defect": "Ti vacancy", "charge": 0}, "method": {"name": "r²SCAN supercell, relaxed in a fixed cell", "program": "dft", "known_error": "In 25 pure metals the vacancy's energy was 0.3 eV from the measured one on average and up to 1.1 eV off; no alloy or metallic compound was checked, and of magnetic compounds only two oxides, whose O vacancies were 0.3 and 0.9 eV too high."}, "notes": ["It is in a supercell of 48 atoms that repeats every 9.3 Å.", "In the compound the chemical potential of Ti is at most its element's, and wherever it is lower, the vacancy costs less by as much."], "caution": "The crystal's structure or ground state is in some doubt; see the notes after the results.", "structure": {"cell": {"a": 4.664, "b": 8.401, "c": 3.022}, "sites": [["Zr", "2a", 0, 0, 0], ["Ti", "4j", 0, 0.3293, 0.5], ["O", "2b", 0.5, 0, 0]], "relaxed_in": "r²SCAN", "starting_structure": "a calculated one from the Materials Project"}, "values": {"formation_energy_with_its_atom_put_in_its_element_eV": 2.46, "the_same_with_no_atom_moved_eV": 2.76, "element_as": "ω-Ti (space group P6/mmm, lower in r²SCAN than its usual form)", "change_of_net_moment_muB": 0.0}, "ground_state": {"method": "r²SCAN", "program": "dft", "energy_above_hull_meV_per_atom": 0, "magnetic_order": "none"}, "notes_on_the_results": {"notes": ["Relaxing moves the nearest atoms: 2 O by 0.09 Å outwards.", "A learned potential (PET-OMat) gave DFT its first guess, and found no other low minimum by pushing the atoms around this vacancy.", "The remaining notes are on the crystal's structure and ground state.", "Learned potentials relaxed some other structures of this formula and put them higher, and DFT didn't calculate them, so one may still be lower."]}, "run_times": {"this_property": ["The learned potential PET-OMat, relaxations of a supercell with a vacancy (47 atoms, 1 defect position): 20 s on 16 vCPUs (AMD EPYC).", "r²SCAN relaxation in a fixed cell, 2 runs (3×3×3 k-mesh): 25 s (48 atoms, 4 steps) and 31 s (47 atoms, 5 steps) on 16 vCPUs (AMD EPYC).", "r²SCAN single point, 4 runs (47 atoms): from 22 s (3×3×3 k-mesh) to 2.0 min (240 k-points) on 16 vCPUs (AMD EPYC), summing to 4.3 min.", "r²SCAN single point, 2 runs (4 atoms): 3 s (324 k-points) and 17 s (2,880 k-points) on 4 vCPUs.", "Together these used 90 vCPU-minutes.", "Its runs, timed or not, include those on the perfect crystal, but not any shared ones behind its element's energy."]}}